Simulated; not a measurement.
{"formula": "SrRuO3", "space_group": "C2/c", "property": "magnetic moments under pressure", "method": {"name": "r²SCAN, from cells of slightly less and more volume with the shape and atoms relaxed, at 0 K", "program": "dft", "known_error": "In our tests of r²SCAN on three strongly magnetic metals, the net moment's fall with pressure was within 12% of the measured one in two of them, but three times too small in YFe₂, and in 29 crystals whose d ln m/d ln V was 1 or more, another meta-GGA found no magnetic order in half, and typically differed by a factor of two in the rest."}, "notes": ["The remaining notes are on the crystal's structure and ground state.", "Without a U, r²SCAN can turn an insulating oxide or halide with moments into a metal.", "r²SCAN can give a metal moments that are too large, or that the real one lacks, and can choose the wrong order."], "caution": "Some of these results are doubtful; see the notes after them.", "structure": {"cell": {"a": 10.665, "b": 10.001, "c": 5.238, "beta": 94.34}, "sites": [["Sr", "8f", 0.207, 0.1099, 0.294], ["Ru", "4e", 0, 0.4297, 0.25], ["Ru", "4e", 0, 0.7496, 0.25], ["O", "8f", 0.0962, 0.2943, 0.4502], ["O", "8f", 0.0999, 0.418, 0.9301], ["O", "8f", 0.1277, 0.1229, 0.8416]], "relaxed_in": "r²SCAN", "starting_structure": "a calculated one from the Alexandria database"}, "values": {"log_moment_slope_with_log_volume": 0.18, "hydrostatic_bulk_modulus_GPa": 109}, "measured": ["Measured on SrRuO3 (orthorhombic perovskite, Pnma): bulk modulus 192 GPa (powder, 300 K, high-pressure XRD equation of state).", "Measured on SrRuO3 (Pnma): bulk modulus 171.7 GPa (polycrystal, 97% dense, ultrasonic pulse-echo)."], "ground_state": {"method": "r²SCAN", "program": "dft", "energy_above_hull_meV_per_atom": 134, "magnetic_order": "ferrimagnetic", "kind_of_order_is_decided_in_this_method": false}, "notes_on_the_results": {"notes": ["With 2% less and more volume (steps of 0.02 in ln V), and the shape and atoms relaxed, in the same magnetic order, the pressure changes by +2.27 and −2.08 GPa, which is a bulk modulus of 109 GPa. Each 1% of volume changes a by 0.40%, b by −0.01% and c by 0.60%, and the angles too.", "The integral of the spin density's size, which is 0.35 μB per atom, changes by −0.38% when squeezed and by +0.35% when stretched, so d ln m/d ln V is 0.18. The net moment changes by −0.005 and +0.016 μB per formula unit.", "In this method a strain lowers the structure's energy, so it is mechanically unstable, and these results are for it with its symmetry kept.", "The remaining notes are on the crystal's structure and ground state.", "The crystal lies 134 meV per atom above another structure of this formula, one from the Materials Project in space group Pnma.", "The magnetic order is undecided, since the lowest states are too close to rank with confidence.", "Against the structure on which the magnetic orders were first compared, the lowest one's relaxation strains the crystal by up to 1.4% and shifts atoms by up to 0.12 Å.", "The ground state leaves out spin–orbit coupling, which is strong on Ru, and can change or remove the moments, and with them the order and any gap."]}, "run_times": {"this_property": ["r²SCAN relaxation in a fixed cell, 9 runs (20 atoms, 350 k-points, spin-polarised): from 75 s (4 steps) to 2.0 min (6 steps) on 16 vCPUs (AMD EPYC), summing to 14 min."]}}